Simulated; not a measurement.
{"material": "amorphous SiO₂/largely crystalline HfO₂ with an oxide layer of 50% Al and 50% Eu", "family": "dipole layers between amorphous silica and largely crystalline hafnia", "design": {"dopant": "Eu", "codopant": "Al", "share": 50}, "added_cations_1e14_per_cm2": {"Al": 3.63, "Eu": 3.63}, "method": "Learned potentials made this structure. NEP89 quenched the two films, and PET-MAD relaxed them, and then, with every mass set to 25 u, melted the middle of the stack at 5000 K, held it at 3200 K for 4.5 ps, cooled it to 1400 K in 9 ps and then to 100 K, and relaxed it. r²SCAN in VASP at 420 eV (PAW, Γ point, dipole correction) then relaxed it for up to 12 steps, towards 0.12 eV/Å. Atoms tagged 0 stayed where the potentials put them, and those tagged 2 moved as one body. A threshold shift is the vacuum step of a blank, which is the same stack with a layer of HfO₂, less this stack's. The learned potential is poor for open 4f shells, so it melted Y in place of Eu, and only the DFT relaxation tells the two apart. There Eu is trivalent, with its 4f electrons held in the core, so their levels are left out of the gap. Our DFT code has no PAW file of Eu, Gd or Yb with 4f in the core, so VASP calculated these cells. The undoped ones are our DFT code's.", "check_against_measurements": "This method missed its check: for six elements, differences between mean shifts were 0.32 V off, where 0.25 was allowed and predicting no change gives 0.44. That supports a large change's direction, and not its size. The other quantities are unchecked. Measured with Al alone, in other stacks: +40 mV for each 10¹⁴/cm² (Suarez-Segovia et al., IEEE Electron Device Letters), and +0.12 V for 0.56 nm of its oxide (Zheng et al., IEEE Transactions on Electron Devices, 2022). No measured shift was compared for Eu.", "limits": "There is no silicon channel, gate metal or fixed charge, and the layer was put at the interface by hand. The potentials have no explicit long-range electrostatics. PET-MAD's energies favour large dipoles more than r²SCAN's do, so it probably exaggerates differences between layers. The slab's free faces can set its gap. The melt's height is fixed by an assumed volume for each oxide, which the added thickness mostly repeats.", "note": "This is one small glass. Its step scatters from glass to glass by 0.6 to 1.2 V, depending on the layer, so only the mean of many is a prediction. A state's shares are of its weight inside VASP's PAW spheres, and another division would give other shares.", "zero_of_the_shifts": "The blank only adds HfO₂ to HfO₂, which should shift nothing, yet its vacuum step lies 0.26 ± 0.05 V from that of the stack with no layer, for an unknown cause. So the zero of these shifts is unsure by about that much, and those from the blank were mostly more negative than the measured ones. This layer's mean shift is negative from the blank and positive from the stack with no layer, so the calculation doesn't show which way it moves a threshold.", "threshold_shift_of_all_cells_V": {"mean": -0.202, "standard_error": 0.072, "cells": 128, "mean_from_the_stack_with_no_layer": 0.062}, "r2SCAN": {"vacuum_step_hafnia_less_silica_eV": -1.428, "slab_gap_eV": 4.336, "highest_filled_state_shares": {"O": 0.94, "Si": 0.0, "Hf": 0.01, "Eu": 0.05, "Al": 0.0}, "lowest_empty_state_shares": {"O": 0.15, "Si": 0.0, "Hf": 0.78, "Eu": 0.06, "Al": 0.0}, "threshold_shift_V": 0.04, "largest_force_left_eV_per_angstrom": 0.099, "dopants": {"Al": {"effective_coordination_number": 3.98, "oxygen_bond_angstrom": 1.769, "share_of_its_oxygens_on_Si": 0.27, "share_of_its_oxygens_on_Hf": 0.6}, "Eu": {"effective_coordination_number": 5.34, "oxygen_bond_angstrom": 2.33, "share_of_its_oxygens_on_Si": 0.38, "share_of_its_oxygens_on_Hf": 0.62}}, "Si_O_Si_bridges": 42, "oxygens_on_one_Si": 12, "O_O_bonds": 0}, "structure_from_the_learned_potentials": {"cell_angstrom": [10.5, 10.5, 29.0], "elements": "O O O Si O O Si Si O O O O O O Si O O Si Si O O O Si O O Si Si Si Si O O O Si Si O O O O O O O O O Si O Si O O O O O O Si Si Si O Si O Si O Si O O Si O Si Si O O O O O O O Hf O O O Hf O O O Hf O O O O Hf Hf Hf O Hf Hf Hf O Hf Hf O Hf O Hf Hf O O O Hf Hf O O O O O Hf O O O Hf O O O Hf Hf O Hf O Hf Hf O O O O O O O O O Hf O O O O O O O O O O Eu Eu Al Eu O Eu Al O O O Al O O Al O O O", "tags": "00101011101100111000011000001111010101111000110011001100011111110000110021212221121112122211212111211121221221111212221222212111111222112222121211111111111111111111", "positions_angstrom": [[1.993, 1.491, 8.917], [4.124, 2.274, 7.52], [1.914, 9.104, 12.334], [9.264, 4.665, 5.996], [8.631, 8.96, 10.147], [5.684, 2.677, 5.489], [4.527, 10.131, 9.58], [3.946, 4.119, 11.206], [7.857, 0.886, 10.266], [8.797, 4.752, 7.55], [6.087, 0.303, 12.339], [0.189, 4.279, 11.758], [2.145, 7.383, 7.98], [10.11, 0.345, 8.672], [6.852, 5.171, 10.871], [7.393, 6.672, 10.634], [3.636, 3.492, 9.737], [0.971, 0.713, 7.91], [4.201, 2.12, 5.914], [4.209, 0.537, 5.552], [8.827, 8.846, 6.005], [6.499, 2.643, 11.819], [8.652, 10.33, 9.293], [0.707, 1.694, 6.627], [6.186, 9.282, 5.985], [2.077, 8.446, 6.747], [9.853, 7.606, 6.315], [4.667, 9.713, 6.373], [6.463, 1.273, 11.038], [2.501, 9.246, 15.494], [9.353, 5.837, 14.336], [6.728, 4.549, 9.362], [0.854, 7.152, 8.945], [9.302, 3.55, 11.223], [7.365, 2.613, 7.619], [5.328, 4.998, 11.413], [4.688, 10.034, 7.961], [3.0, 9.985, 10.118], [1.135, 6.42, 12.861], [0.799, 5.92, 9.963], [0.898, 8.435, 9.943], [10.065, 7.369, 7.942], [2.804, 2.816, 5.341], [7.881, 3.848, 8.537], [5.219, 1.05, 9.992], [0.076, 0.903, 12.469], [1.689, 9.894, 7.352], [1.978, 3.761, 7.618], [10.102, 4.36, 16.376], [9.565, 2.229, 12.202], [3.549, 8.567, 6.072], [7.71, 10.076, 8.009], [1.594, 9.561, 10.826], [7.933, 2.671, 16.262], [2.926, 2.761, 8.487], [8.186, 3.61, 5.322], [1.425, 3.113, 6.233], [5.324, 9.035, 10.521], [8.194, 7.922, 11.321], [4.595, 8.888, 13.187], [5.731, 9.214, 12.105], [0.523, 0.284, 11.041], [7.09, 8.451, 12.394], [1.216, 5.563, 11.522], [9.304, 6.249, 5.579], [7.235, 2.443, 5.997], [7.643, 9.903, 6.398], [7.726, 0.898, 5.706], [9.029, 3.324, 9.654], [2.762, 5.166, 11.457], [0.268, 4.088, 5.662], [0.856, 7.983, 5.764], [8.299, 4.757, 23.625], [0.012, 8.163, 15.199], [1.755, 3.004, 23.249], [2.718, 4.032, 17.35], [8.296, 1.258, 23.621], [0.283, 10.006, 21.864], [9.67, 8.255, 22.15], [2.149, 9.154, 17.963], [6.546, 1.775, 16.184], [0.281, 3.007, 21.862], [6.27, 7.795, 17.512], [1.573, 0.866, 19.488], [9.992, 6.686, 17.589], [3.006, 10.012, 21.666], [4.092, 8.354, 20.033], [1.755, 10.006, 23.251], [1.756, 6.504, 23.245], [7.006, 6.505, 23.253], [9.066, 4.684, 19.923], [0.888, 4.842, 17.742], [4.421, 8.257, 22.147], [3.094, 10.1, 19.566], [3.05, 8.257, 23.617], [8.301, 9.871, 19.537], [8.68, 6.603, 19.437], [5.872, 9.744, 17.545], [7.002, 3.005, 23.25], [6.053, 3.08, 18.691], [7.765, 2.877, 19.592], [8.524, 5.921, 16.183], [0.606, 1.256, 23.677], [7.44, 5.987, 17.986], [3.05, 4.755, 23.615], [9.669, 1.256, 22.15], [0.031, 1.435, 18.362], [5.858, 8.259, 23.678], [5.531, 3.004, 21.859], [3.586, 0.931, 17.618], [9.369, 1.3, 20.033], [8.976, 1.964, 15.229], [3.567, 6.522, 19.361], [3.008, 6.507, 21.661], [4.269, 3.819, 14.821], [5.534, 6.507, 21.863], [4.417, 1.255, 22.15], [0.608, 4.758, 23.675], [9.636, 8.313, 20.054], [8.257, 10.006, 21.666], [7.004, 10.006, 23.249], [9.667, 4.756, 22.15], [8.3, 8.256, 23.623], [5.619, 1.174, 17.96], [0.608, 8.253, 23.676], [1.286, 7.692, 16.736], [3.022, 9.903, 13.716], [0.806, 3.258, 18.894], [7.575, 4.134, 15.658], [9.271, 10.264, 17.827], [7.224, 8.156, 19.287], [8.256, 6.506, 21.667], [0.284, 6.505, 21.856], [5.857, 4.755, 23.674], [7.478, 7.627, 15.936], [1.745, 6.506, 18.635], [4.42, 4.755, 22.145], [5.855, 1.255, 23.676], [3.002, 3.001, 21.662], [3.048, 1.257, 23.625], [0.843, 0.789, 16.542], [8.253, 3.009, 21.665], [9.805, 10.42, 13.448], [5.536, 10.007, 21.857], [6.976, 0.902, 19.467], [3.818, 2.962, 12.341], [3.817, 1.172, 14.281], [5.636, 2.49, 13.883], [9.517, 10.236, 15.514], [10.268, 7.175, 13.637], [3.048, 2.902, 19.321], [1.727, 3.664, 14.576], [10.101, 3.771, 14.258], [2.388, 10.491, 16.752], [1.994, 6.056, 15.989], [8.105, 4.522, 11.759], [9.467, 7.613, 12.188], [2.764, 2.539, 13.708], [1.49, 1.346, 13.203], [8.645, 2.578, 17.762], [2.917, 4.512, 15.644], [4.331, 1.139, 19.97], [4.572, 6.837, 17.707], [4.081, 4.744, 20.022]]}, "structure_after_r2SCAN": {"cell_angstrom": [10.5, 10.5, 29.0], "elements": "O O O Si O O Si Si O O O O O O Si O O Si Si O O O Si O O Si Si Si Si O O O Si Si O O O O O O O O O Si O Si O O O O O O Si Si Si O Si O Si O Si O O Si O Si Si O O O O O O O Hf O O O Hf O O O Hf O O O O Hf Hf Hf O Hf Hf Hf O Hf Hf O Hf O Hf Hf O O O Hf Hf O O O O O Hf O O O Hf O O O Hf Hf O Hf O Hf Hf O O O O O O O O O Hf O O O O O O O O O O Eu Eu Al Eu O Eu Al O O O Al O O Al O O O", "tags": "00101011101100111000011000001111010101111000110011001100011111110000110021212221121112122211212111211121221221111212221222212111111222112222121211111111111111111111", "positions_angstrom": [[1.993, 1.491, 8.917], [4.124, 2.274, 7.52], [1.949, 9.048, 12.306], [9.264, 4.665, 5.996], [8.614, 8.96, 10.139], [5.684, 2.677, 5.489], [4.545, 10.139, 9.573], [3.964, 4.144, 11.174], [7.87, 0.895, 10.246], [8.797, 4.752, 7.55], [6.119, 0.372, 12.317], [0.302, 4.132, 11.619], [2.145, 7.383, 7.98], [10.11, 0.345, 8.672], [6.894, 5.146, 10.903], [7.38, 6.674, 10.723], [3.652, 3.518, 9.709], [0.971, 0.713, 7.91], [4.201, 2.12, 5.914], [4.209, 0.537, 5.552], [8.827, 8.846, 6.005], [6.521, 2.71, 11.719], [8.656, 10.33, 9.284], [0.707, 1.694, 6.627], [6.186, 9.282, 5.985], [2.077, 8.446, 6.747], [9.853, 7.606, 6.315], [4.667, 9.713, 6.373], [6.477, 1.312, 10.988], [2.39, 9.17, 15.396], [9.22, 5.764, 14.228], [6.764, 4.581, 9.374], [0.854, 7.152, 8.945], [9.368, 3.479, 11.14], [7.365, 2.613, 7.619], [5.359, 4.996, 11.434], [4.688, 10.034, 7.961], [3.02, 9.968, 10.094], [1.057, 6.266, 12.846], [0.782, 5.905, 9.939], [0.897, 8.424, 9.935], [10.065, 7.369, 7.942], [2.804, 2.816, 5.341], [7.881, 3.848, 8.537], [5.219, 1.069, 9.97], [0.085, 0.833, 12.427], [1.689, 9.894, 7.352], [1.978, 3.761, 7.618], [9.91, 4.261, 16.277], [9.579, 2.158, 12.13], [3.549, 8.567, 6.072], [7.71, 10.076, 8.009], [1.627, 9.527, 10.808], [7.798, 2.55, 16.148], [2.926, 2.761, 8.487], [8.186, 3.61, 5.322], [1.425, 3.113, 6.233], [5.362, 9.074, 10.533], [8.191, 7.949, 11.335], [4.607, 8.973, 13.199], [5.746, 9.281, 12.119], [0.561, 0.253, 11.002], [7.116, 8.525, 12.423], [1.236, 5.495, 11.467], [9.304, 6.249, 5.579], [7.235, 2.443, 5.997], [7.643, 9.903, 6.398], [7.726, 0.898, 5.706], [9.044, 3.27, 9.589], [2.812, 5.237, 11.397], [0.268, 4.088, 5.662], [0.856, 7.983, 5.764], [8.102, 4.594, 23.462], [-0.121, 8.054, 15.131], [1.558, 2.841, 23.086], [2.568, 3.99, 17.214], [8.1, 1.095, 23.458], [0.086, 9.842, 21.701], [9.472, 8.092, 21.988], [1.963, 9.031, 17.851], [6.415, 1.65, 16.103], [0.084, 2.844, 21.699], [6.138, 7.668, 17.353], [1.393, 0.714, 19.326], [9.837, 6.542, 17.482], [2.809, 9.849, 21.503], [3.912, 8.206, 19.885], [1.558, 9.842, 23.088], [1.558, 6.341, 23.082], [6.809, 6.342, 23.09], [8.877, 4.54, 19.767], [0.726, 4.738, 17.617], [4.224, 8.094, 21.985], [2.904, 9.95, 19.441], [2.852, 8.094, 23.454], [8.1, 9.72, 19.389], [8.49, 6.457, 19.289], [5.804, 9.613, 17.386], [6.805, 2.841, 23.087], [5.857, 2.915, 18.56], [7.575, 2.714, 19.457], [8.401, 5.806, 16.054], [0.41, 1.093, 23.514], [7.276, 5.866, 17.804], [2.853, 4.591, 23.453], [9.472, 1.092, 21.987], [-0.152, 1.296, 18.224], [5.661, 8.096, 23.515], [5.334, 2.841, 21.697], [3.439, 0.773, 17.484], [9.184, 1.141, 19.893], [8.803, 1.838, 15.095], [3.427, 6.384, 19.203], [2.811, 6.344, 21.499], [4.18, 3.877, 14.724], [5.337, 6.344, 21.7], [4.22, 1.091, 21.987], [0.411, 4.595, 23.512], [9.43, 8.153, 19.905], [8.06, 9.842, 21.504], [6.808, 9.842, 23.087], [9.47, 4.593, 21.987], [8.103, 8.092, 23.46], [5.458, 1.013, 17.825], [0.412, 8.089, 23.513], [1.125, 7.595, 16.657], [2.98, 9.924, 13.697], [0.643, 3.118, 18.701], [7.422, 4.008, 15.511], [9.078, 10.13, 17.713], [7.038, 8.0, 19.136], [8.059, 6.342, 21.504], [0.087, 6.342, 21.693], [5.66, 4.592, 23.512], [7.469, 7.614, 15.852], [1.601, 6.382, 18.512], [4.223, 4.592, 21.983], [5.658, 1.092, 23.513], [2.806, 2.838, 21.5], [2.851, 1.094, 23.463], [0.643, 0.66, 16.453], [8.056, 2.846, 21.503], [9.781, 10.358, 13.377], [5.339, 9.843, 21.694], [6.807, 0.758, 19.321], [3.775, 2.964, 12.273], [3.811, 1.176, 14.237], [5.654, 2.565, 13.852], [9.111, 9.989, 15.37], [10.219, 7.074, 13.592], [2.921, 2.762, 19.135], [1.658, 3.58, 14.511], [10.006, 3.659, 14.127], [2.182, 10.381, 16.656], [1.819, 5.995, 15.859], [8.22, 4.502, 11.708], [9.481, 7.65, 12.175], [2.749, 2.507, 13.647], [1.503, 1.262, 13.167], [8.487, 2.458, 17.65], [2.805, 4.516, 15.534], [4.179, 0.94, 19.831], [4.431, 6.717, 17.556], [3.945, 4.626, 19.886]]}, "run_times": ["melt and quench of 2 cells with the learned potential PET-MAD, 64 runs (164 atoms): 2,429 to 6,359 s each on 4 vCPUs (AMD EPYC, Intel Xeon).", "r²SCAN relaxation in VASP, 128 runs (164 atoms): 1,006 to 4,947 s each on 16 vCPUs (AMD EPYC, Intel Xeon).", "HSE06 single point in VASP, 4 runs (164 atoms): 1,212 to 1,855 s each on 16 vCPUs (AMD EPYC)."]}